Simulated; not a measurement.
{"formula": "Bi2Te2S", "space_group": "R-3m", "property": "point defect", "of": {"defect": "Ni on Bi's site"}, "method": {"name": "r²SCAN+rVV10 supercell at one k-point, searched from several starting structures in PBEsol, corrected for its size, and set against HSE06's band edges", "program": "VASP 6.6.1, with our DFT code for the band edges and the permittivity, and pydefect 0.10.1 for the correction", "known_error": "Twenty-nine levels of Ti to Cu, nearly all in tetrahedral semiconductors, were 0.2 eV from measured ones on average, but both in gaps of over 3.5 eV were 0.8 too high; formation energies were 0.5 eV off for Schottky and Frenkel pairs, nearly all in halides, and a like calculation of neutral oxygen vacancies was 0.8 eV off."}, "notes": ["Charges from +1 to −3 were calculated, in a supercell of 50 atoms whose images lie 11.3 Å apart. There, at one mean-value k-point, away from Γ, VASP relaxed 23 defect structures with PBEsol, and then, with r²SCAN+rVV10, the best at each charge that the defect held. A relaxation stops, often at its first step in the second functional, once it is predicted to gain under 4 meV more in the first or 8 meV in the second, and that gain is counted. One that runs out of steps may have up to 50 meV left. The size correction (after Kumagai and Oba) uses a static permittivity of 16 to 84 by axis.", "Where Ni has a partly filled d or f shell, its levels are less sure, since r²SCAN misplaces such a shell.", "The remaining notes are on the crystal's structure and ground state.", "The ground state's two gaps alone don't show whether spin–orbit coupling has inverted the bands.", "Without spin–orbit coupling, the gap in r²SCAN+rVV10 of a compound of Pb, Bi or Po can be far wider than the real one, as it is in PbTe and Bi₂Te₃.", "With spin–orbit coupling a gap in r²SCAN+rVV10 is usually too narrow, unless the bands are inverted, so it needn't be nearer the real one than the gap without."], "caution": "Some of these results are doubtful; see the notes after them.", "values": {"host_band_gap_eV": 0.78, "stable_charges": [1, 0, -1], "transition_levels": [{"charges": "+1/0", "above_valence_band_eV": 0.01, "below_conduction_band_eV": 0.77}, {"charges": "0/-1", "above_valence_band_eV": 0.23, "below_conduction_band_eV": 0.55}], "formation_energy_with_fermi_level_at_valence_band_top_eV": {"+1": 1.44, "0": 1.45, "-1": 1.68, "-2": 2.85, "-3": 3.69}, "formation_energy_with_fermi_level_in_mid_gap_eV": 1.29, "growth_for_these_energies": {"favours_the_defect": "most", "chemical_potentials_from_elements_at_0_K_eV": {"Ni": -0.61, "Bi": -0.58}, "in_equilibrium_with": ["solid Bi₂Te₃ from the Materials Project", "solid Ni₃S₄ from the Materials Project", "solid NiTe₂ from the Materials Project"]}, "unpaired_electrons": {"+1": 0, "0": 1, "-1": 2}, "capture_of_a_carrier": {"charge_before": 0, "captures": "electron", "zero_phonon_line_eV": 0.55, "relaxation_energy_eV": 0.37, "mean_phonon_energy_meV": 20, "huang_rhys_factor": 18.4, "classical_barrier_to_nonradiative_capture_eV": 0.02, "emission_peak_if_radiative_eV": null, "emission_width_at_300_K_eV": null}}, "structure": {"cell": {"a": 4.256, "c": 30.538}, "sites": [["Bi", "6c", 0, 0, 0.3901], ["Te", "6c", 0, 0, 0.2185], ["S", "3a", 0, 0, 0]], "relaxed_in": "r²SCAN+rVV10", "starting_structure": "a measured one from the Crystallography Open Database"}, "ground_state": {"method": "r²SCAN+rVV10", "program": "our DFT code", "energy_above_hull_meV_per_atom": 0, "magnetic_order": "none"}, "notes_on_the_results": {"notes": ["Aligned by the mean electrostatic potential, HSE06's valence-band top lies 0.16 eV below r²SCAN+rVV10's, and its conduction-band bottom 0.05 eV above r²SCAN+rVV10's, whose gap is 0.57 eV with the supercell's settings. These values leave out spin–orbit coupling, which narrows the ground state's gap by 0.41 eV. Unless it is said below, a deep level stays put while those edges move, so its depth changes by that edge's shift.", "At a charge of −1, with two unpaired electrons and 76% of the atoms' spin on one Ni, it has 2 S at 2.43 to 2.47 Å and 3 Te at 2.74 to 2.79 Å, where Bi had 3 S at 3.01 Å and 3 Te at 3.03 Å, and lies 0.3 Å off the site. At a charge of 0, with one unpaired electron and 67% of the atoms' spin on one Ni, it has 2 S at 2.30 Å and 3 Te at 2.61 to 2.76 Å, where Bi had 3 S at 3.01 Å and 3 Te at 3.03 Å, and lies 0.3 Å off the site. At a charge of +1, it has 3 S at 2.38 Å and 3 Te at 2.64 Å, where Bi had 3 S at 3.01 Å and 3 Te at 3.03 Å, and lies 0.3 Å off the site.", "At a charge of −3 it or the atoms near it can rearrange, but the best such structure that was found misses being stable by 0.44 eV where it comes nearest: it has 1 S at 2.15 Å and 2 Te at 2.52 to 2.55 Å, where Bi had 3 S at 3.01 Å and 3 Te at 3.03 Å, and lies 1.7 Å off the site.", "At a charge of 0 the defect can capture an electron from the conduction-band bottom, which frees 0.55 eV. The atoms then move, by 3.9 amu^½ Å in mass-weighted distance, and give 0.37 eV to phonons, so the emission peaks at 0.18 eV. Of that relaxation, 0.07 eV is the correction for the cell's size, mostly for the ions' polarisation beyond it. The motion and its forces are only those within the cell. By the forces that set off that motion, the phonons' mean energy is 20 meV, and so the Huang–Rhys factor is 18. That makes the band 0.20 eV wide at half its height in the cold, and 0.33 eV at 300 K. The two states' parabolas cross 0.02 eV up, which is the classical barrier to capture without light. Any error in HSE06's gap passes into these energies. Stiff modes rule the phonons' mean energy, so the Huang–Rhys factor is a lower bound. This isn't the light of a transition within Ni's own d or f shells, which wasn't calculated. By these energies so much of what the capture frees goes to phonons that it would hardly give light, so its peak and width are only for information. In our tests in GaN, this method's emission peaks were 0.15 to 0.9 eV too low.", "At a charge of −2, where it isn't stable, the last carriers may be the band's own, which only so small a cell holds near the defect. The level (+1/0) lies inside r²SCAN's own valence band, and would leave the gap if it moved with that edge to HSE06's. The level (+1/0) lies so near the valence-band top that the charge +1 may not be stable. The charge 0 is stable by only 0.11 eV, which is within this method's error, so it may not be stable at all. Places off the site weren't searched at a charge of −1, and so small an ion may lie lower at one. Only the nearest neighbours are listed, so longer bonds may be left out.", "The remaining notes are on the crystal's structure and ground state.", "Learned potentials relaxed some other structures of this formula and put them higher, and DFT didn't calculate them, so one may still be lower."]}, "run_times": {"this_property": ["Our DFT code, r²SCAN single point, 2 runs (5 atoms): 3 s (64 k-points) and 5 s (338 k-points) on 4 vCPUs (AMD EPYC).", "Our DFT code, r²SCAN single point with band energies, 3 runs (5 atoms): from 3 s (169 k-points, bands at 3 k-points) to 6 s (169 k-points, bands at 88 k-points) on 4 vCPUs, summing to 14 s.", "Our DFT code, HSE06 single point with band energies (5 atoms, 100 k-points, bands at 3 k-points): 28 s on 16 vCPUs (AMD EPYC).", "Our DFT code, r²SCAN DFPT Γ-point phonons, permittivity and Born charges with their ground state (5 atoms, 338 k-points, further k-points of its own for the field's response): 2.3 min on 4 vCPUs (Intel Xeon 6975P-C).", "pydefect, finite-size charge corrections, 26 runs: 2 to 3 s each on 4 vCPUs, summing to 53 s.", "Its runs, timed or not, include those on the perfect crystal, and any on an element, but not those behind its hull of competing phases."]}}